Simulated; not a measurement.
{"formula": "Eu2MgSi2O7", "space_group": "P-42_1m", "property": "dielectric response", "method": {"name": "PBEsol+U (U = 8.8 eV on Eu) perturbation theory, at 0 K, in its magnetic order", "program": "dft", "known_error": "In our tests of PBEsol on magnetic insulators, nearly all with a U, the electronic permittivity was typically 17% above the measured one (17 crystals, whose mean errors ran from 5 to 40%), and the static one typically 15% off, mostly too high, and at worst by about 43% (19, many measured at room temperature)."}, "notes": ["The indices and the reflectance, at normal incidence, hold well below the gap and above the vibrations, and the polarisability is by Clausius and Mossotti's relation. A single permittivity is a mean over directions, and the single index and the reflectance follow from the mean electronic permittivity. The principal indices are listed lowest first, and the birefringence is their spread.", "Tensors have x along a and y in the plane of a and b, and a Born tensor is that of the atom at its site's listed position, with a row for each direction of the field. An element's sites are numbered in the structure's order.", "The listed frequencies are harmonic, at Γ and transverse, with each degenerate set given once. Stability away from Γ wasn't calculated.", "The static permittivity is for a cell that keeps its shape, so it leaves out any part from a piezoelectric strain.", "The remaining notes are on the crystal's structure and ground state.", "r²SCAN can make the volume of a compound of divalent Eu 5% too small.", "r²SCAN puts europium's filled 4f states too high, so the real gap may be much wider than r²SCAN's.", "r²SCAN can choose the wrong magnetic order, or give one to a crystal that really has none."], "caution": "The crystal's structure or ground state is in some doubt; see the notes after the results.", "values": {"static_permittivity": 9.13, "electronic_permittivity": 3.11, "ionic_permittivity": 6.02, "refractive_index": 1.76, "principal_refractive_indices": [1.757, 1.757, 1.779], "birefringence": 0.022, "reflectance_below_the_gap": 0.076, "electronic_polarisability_Å3_per_formula_unit": 16.3, "static_permittivity_tensor": [[9.85, 0, 0], [0, 9.85, 0], [0, 0, 7.7]], "electronic_permittivity_tensor": [[3.09, 0, 0], [0, 3.09, 0], [0, 0, 3.17]], "born_charges_e": [{"site": "Eu", "mean": 2.53, "tensor": [[2.51, 0.38, -0.18], [0.38, 2.51, -0.18], [-0.05, -0.05, 2.57]]}, {"site": "Mg", "mean": 1.99, "tensor": [[2.16, -0.01, 0], [0.01, 2.16, 0], [0, 0, 1.64]]}, {"site": "Si", "mean": 2.88, "tensor": [[2.72, 0.13, 0.02], [0.13, 2.72, 0.02], [-0.03, -0.03, 3.21]]}, {"site": "O1", "mean": -1.96, "tensor": [[-2.1, 0.76, 0], [0.76, -2.1, 0], [0, 0, -1.68]]}, {"site": "O2", "mean": -1.83, "tensor": [[-1.56, -0.15, -0.06], [-0.15, -1.56, -0.06], [-0.01, -0.01, -2.37]]}, {"site": "O3", "mean": -1.79, "tensor": [[-1.74, -0.04, 0.05], [-0.13, -1.95, -0.2], [0.04, -0.1, -1.69]]}], "infrared_active_frequencies_cm-1": [67, 97, 117, 125, 154, 178, 181, 190, 210, 247, 279, 302, 337, 351, 366, 437, 464, 482, 547, 581, 584, 643, 818, 875, 901, 943, 964, 981], "permittivity_that_each_adds": [0.19, 0.0, 2.14, 0.4, 0.0, 0.62, 0.78, 0.06, 0.16, 0.1, 0.04, 0.0, 0.01, 0.0, 0.32, 0.51, 0.01, 0.0, 0.03, 0.01, 0.15, 0.0, 0.08, 0.02, 0.16, 0.03, 0.16, 0.02], "other_optical_frequencies_cm-1": [61, 75, 81, 116, 144, 160, 194, 196, 225, 241, 265, 291, 417, 421, 448, 455, 495, 565, 624, 874, 896, 954, 965], "highest_polar_longitudinal_frequency_cm-1": 1044}, "structure": {"cell": {"a": 7.999, "c": 5.15}, "sites": [["Eu", "4e", 0.1644, 0.6644, 0.4912], ["Mg", "2a", 0, 0, 0], ["Si", "4e", 0.3608, 0.8608, 0.0557], ["O", "2c", 0, 0.5, 0.8395], ["O", "4e", 0.359, 0.859, 0.744], ["O", "8f", 0.0795, 0.1896, 0.801]], "relaxed_in": "r²SCAN", "starting_structure": "a measured one from the Crystallography Open Database"}, "ground_state": {"method": "r²SCAN", "program": "dft", "energy_above_hull_meV_per_atom": 0, "magnetic_order": "ferromagnetic", "kind_of_order_is_decided_in_this_method": false}, "notes_on_the_results": {"notes": ["In r²SCAN the gap is under 0.3 eV, so the crystal was relaxed again in PBEsol+U, with a U of 8.8 eV on Eu. These results are for that crystal, and the structure that is given is the one from which it began. The new cell is 0.3% larger, and its gap on the k-mesh is 3.25 eV.", "Of the 6.02 that the ions add to the mean permittivity, 2.14 comes from the vibration at 117 cm⁻¹ (kinetic energy 50% O, 28% Eu and 15% Si), 0.78 from that at 181 cm⁻¹ (70% O, 13% Si and 13% Eu) and 0.62 from that at 178 cm⁻¹ (47% Eu, 34% O and 13% Mg). The lowest vibration that adds 0.1 or more is at 67 cm⁻¹ (76% Eu and 18% O), and adds 0.19. The polar vibrations' mean frequency, weighted by what each adds and taken over inverse squares, is 146 cm⁻¹.", "The lowest optical vibration's kinetic energy is 98% Eu, and the highest one's 77% O and 22% Si.", "The remaining notes are on the crystal's structure and ground state.", "The magnetic order is undecided, since the lowest states are too close to rank with confidence.", "The gap depends on the order: in r²SCAN and on the same k-points, another state, with opposed spins and no net moment, has a gap that is 0.12 eV wider."]}, "run_times": {"this_property": ["PBEsol+U single point (24 atoms, 24 k-points, spin-polarised): 24 s on 4 vCPUs (Intel Xeon).", "PBEsol+U single point (24 atoms, 175 k-points, spin-polarised): 39 s on 16 vCPUs (Intel Xeon).", "PBEsol+U relaxation (24 atoms, 24 k-points, spin-polarised, 5 steps): 47 s on 4 vCPUs (Intel Xeon).", "PBEsol+U single point with band energies, 3 runs (24 atoms, 175 k-points, spin-polarised): from 29 s (bands at 13 k-points) to 50 s (bands at 40 k-points) on 16 vCPUs (Intel Xeon), summing to 1.9 min.", "PBEsol+U DFPT Γ-point phonons, permittivity and Born charges with their ground state (24 atoms, 24 k-points, further k-points of its own for the field's response, spin-polarised): 3.7 min on 16 vCPUs (Intel Xeon).", "Together these used 1.7 vCPU-hours."]}}